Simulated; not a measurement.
{"formula": "Rb4PtSi2O7", "space_group": "P-1", "property": "refractive index and optical absorption", "method": {"name": "r²SCAN by independent particles, moved to HSE06's gap, without excitons, local fields, phonons or spin–orbit coupling", "program": "dft", "known_error": "In our tests on 54 crystals with direct gaps over 1.2 eV, it missed the refractive index measured below the gap by 3% on average, while Abbe numbers were about a quarter too high, and absorption near the edge was often only half the measured."}, "notes": ["If p, d or f levels of Pt form a band edge, spin–orbit coupling mixes them, which can brighten a weak or forbidden transition, though not one that parity forbids, and can shrink the spread between polarisations.", "If this gap lies between the filled and the empty d levels of Pt, excitations within that shell can absorb light far below it.", "The onsets share the error of HSE06's gap. We have no test on such crystals, and in our tests on nine compounds of Pd, Pt or Ir without moments, none an oxide, fluoride or chloride, HSE06 missed the measured gap by 0.3 eV on average, either way.", "Coordinates of k are in the reciprocal axes of the conventional cell.", "The remaining notes are on the crystal's structure and ground state.", "In our tests on compounds of Rh, Ir, Pd, Pt or Au with oxygen or a halogen, the gap in r²SCAN was typically 30 to 50% narrower than HSE06's, which may itself be too wide.", "With spin–orbit coupling a gap in r²SCAN is usually too narrow, so it needn't be nearer the real one than the gap without."], "caution": "Some of these results are doubtful; see the notes after them.", "values": {"refractive_index_at_long_wavelengths": 1.65, "electronic_permittivity": 2.72, "refractive_index_at_589_nm": 1.67, "refractive_index_at_589_nm_by_polarisation": {"at 16° from c": 1.63, "at 12° from a": 1.64, "at 49° from b": 1.74}, "birefringence_at_long_wavelengths": 0.095, "birefringence_at_589_nm": 0.104, "abbe_number": 44, "onset_of_direct_absorption_at_1_per_μm_eV": 5.18, "onset_above_band_gap_eV": 0.92, "onset_of_direct_absorption_at_10_per_μm_eV": 6.0, "direct_absorption_at_589_nm_per_μm": 0, "efficiency_of_an_ideal_solar_cell_0.5_μm_thick_by_direct_absorption_percent": 0.0}, "structure": {"cell": {"a": 6.221, "b": 7.244, "c": 7.199, "alpha": 114.65, "beta": 98.5, "gamma": 107.97}, "sites": [["Rb", "2i", 0.1741, 0.4134, 0.785], ["Rb", "2i", 0.4416, 0.9581, 0.727], ["Pt", "1a", 0, 0, 0], ["Si", "2i", 0.2904, 0.4296, 0.283], ["O", "1h", 0.5, 0.5, 0.5], ["O", "2i", 0.0294, 0.272, 0.2761], ["O", "2i", 0.3054, 0.6471, 0.2712], ["O", "2i", 0.3278, 0.2435, 0.0732]], "relaxed_in": "r²SCAN", "starting_structure": "a guess, made by putting other elements into another crystal's structure, and relaxing or resizing it with learned potentials"}, "ground_state": {"method": "r²SCAN", "program": "dft", "energy_above_hull_meV_per_atom": 2, "magnetic_order": "none"}, "notes_on_the_results": {"notes": ["Every transition is moved up by 1.35 eV, which makes the least direct gap 4.39 eV, as in HSE06. The band gap in HSE06 is 4.27 eV, and without phonons nothing is absorbed between the two.", "The transition across r²SCAN's least direct gap, at the zone-boundary point k = (0, 0.5, −0.5), is forbidden or nearly so: its Kane energy 2|p|²/m is under 0.01 eV. The first transition at that point whose mean Kane energy is 1 eV or more lies 1.98 eV higher.", "Direct absorption that is under 1 per μm, but can still matter in a thick piece, begins at the least direct gap of 4.39 eV.", "Some polarisation reaches 1 per μm at 4.60 eV, but from 4.83 to 5.13 eV none does, and only at 5.87 eV do they all. The first polarisation lies at 51° from c and the last at 43° from c, 35° apart. In between, the strongest absorption falls back to 0.09 per μm, at 4.87 eV.", "Up to 11 eV, the mean ε₂, smoothed by 0.1 eV, has peaks of 3.1 at 6.7 eV, 1.9 at 7.4 eV, 1.8 at 8.2 eV and 2.1 at 9.7 eV.", "Spin–orbit coupling, which is left out, narrows the least direct gap by 0.21 eV, and may move the onsets by as much.", "A weaker band lies below the main absorption, and the onset at 1 per μm may be either's."]}, "run_times": {"this_property": ["HSE06 single point with band energies (14 atoms, 45 k-points, bands at 7 k-points): 14 s on 16 vCPUs (AMD EPYC).", "r²SCAN single point with independent-particle optics (14 atoms, 80 k-points, 110 bands, k·p interpolation between the k-points): 67 s on 4 vCPUs (Intel Xeon).", "r²SCAN single point with independent-particle optics (14 atoms, 80 k-points, 1 k-point for the optics, 31 empty bands): 33 s on 4 vCPUs (Intel Xeon).", "Together these used 10 vCPU-minutes."]}}